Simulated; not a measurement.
{"formula": "KC3O3", "space_group": "Fddd", "property": "electronic permittivity and Born charges", "method": {"name": "HSE06 perturbation theory, with the ions held, on the structure from r²SCAN", "program": "dft", "known_error": "In our tests of HSE06 on 19 crystals without moments, the electronic permittivity was typically 2% from the measured one, and at worst 35% too low."}, "notes": ["The indices and the reflectance, at normal incidence, hold well below the gap and above the vibrations, and the polarisability is by Clausius and Mossotti's relation. A single permittivity is a mean over directions, and the single index and the reflectance follow from the mean electronic permittivity. The principal indices are listed lowest first, and the birefringence is their spread.", "Tensors have x along a and y in the plane of a and b, and a Born tensor is that of the atom at its site's listed position, with a row for each direction of the field. An element's sites are numbered in the structure's order.", "The structure's stability wasn't tested in HSE06.", "The remaining notes are on the crystal's structure and ground state.", "The gap in r²SCAN is typically 20 to 30% too narrow, by our tests."], "caution": "Some of these results are doubtful; see the notes after them.", "values": {"electronic_permittivity": 3.24, "refractive_index": 1.8, "principal_refractive_indices": [1.399, 1.929, 2.011], "birefringence": 0.612, "reflectance_below_the_gap": 0.082, "electronic_polarisability_Å3_per_formula_unit": 10.2, "electronic_permittivity_tensor": [[3.72, 0, 0], [0, 1.96, 0], [0, 0, 4.04]], "born_charges_e": [{"site": "K", "mean": 1.35, "tensor": [[1.56, 0, 0.4], [0, 1.13, 0], [0.48, 0, 1.36]]}, {"site": "C1", "mean": 1.17, "tensor": [[-1.0, 0.16, 0], [0.06, 0.25, 0], [0, 0, 4.26]]}, {"site": "C2", "mean": 1.02, "tensor": [[2.55, -0.12, 2.04], [-0.11, 0.24, -0.03], [2.39, 0.01, 0.27]]}, {"site": "O1", "mean": -1.58, "tensor": [[-0.39, -0.18, 0], [0.03, -0.65, 0], [0, 0, -3.71]]}, {"site": "O2", "mean": -1.49, "tensor": [[-2.64, -0.21, -1.23], [-0.13, -0.61, -0.07], [-1.48, -0.02, -1.23]]}]}, "structure": {"origin_choice": 2, "cell": {"a": 8.412, "b": 12.119, "c": 15.658}, "sites": [["K", "16f", 0.125, 0.2728, 0.125], ["C", "16g", 0.125, 0.125, 0.5305], ["C", "32h", 0.0267, 0.3699, 0.922], ["O", "16g", 0.125, 0.125, 0.4513], ["O", "32h", 0.0953, 0.3613, 0.2891]], "relaxed_in": "r²SCAN", "starting_structure": "a measured one from the Crystallography Open Database"}, "ground_state": {"method": "r²SCAN", "program": "dft", "energy_above_hull_meV_per_atom": 264, "magnetic_order": "none"}, "notes_on_the_results": {"notes": ["Where the gap without exact exchange is narrow or closed, as it is here, HSE06's electronic permittivity can be far off."]}, "run_times": {"this_property": ["HSE06 single point (28 atoms, 3×3×3 k-mesh): 25 s on 16 vCPUs (AMD EPYC).", "HSE06 DFPT permittivity and Born charges with their ground state (28 atoms, 3×3×3 k-mesh, further k-points of its own for the field's response): 75 s on 32 vCPUs (AMD EPYC).", "Together these used 47 vCPU-minutes."]}}